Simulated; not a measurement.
{"formula": "InPO4", "space_group": "Cmcm", "property": "refractive index and optical absorption", "method": {"name": "r²SCAN by independent particles, moved to HSE06's gap, without excitons, local fields, phonons or spin–orbit coupling", "program": "dft", "known_error": "In our tests on 54 crystals with direct gaps over 1.2 eV, it missed the refractive index measured below the gap by 3% on average, while Abbe numbers were about a quarter too high, and absorption near the edge was often only half the measured."}, "notes": ["The remaining notes are on the crystal's structure and ground state.", "The gap in r²SCAN is typically 20 to 30% too narrow, by our tests."], "values": {"refractive_index_at_long_wavelengths": 1.71, "electronic_permittivity": 2.91, "refractive_index_at_589_nm": 1.72, "refractive_index_at_589_nm_by_polarisation": {"along a": 1.7, "along b": 1.72, "along c": 1.74}, "birefringence_at_long_wavelengths": 0.047, "birefringence_at_589_nm": 0.048, "abbe_number": 63, "onset_of_direct_absorption_at_1_per_μm_eV": 6.2, "onset_above_band_gap_eV": 1.74, "onset_of_direct_absorption_at_10_per_μm_eV": 6.98, "direct_absorption_at_589_nm_per_μm": 0, "efficiency_of_an_ideal_solar_cell_0.5_μm_thick_by_direct_absorption_percent": 0.0}, "measured": ["Measured: refractive index 1.618 (orthorhombic, middle principal value).", "Measured: refractive index 1.608 (orthorhombic, least principal value).", "Measured: refractive index 1.623 (orthorhombic, greatest principal value)."], "structure": {"cell": {"a": 5.334, "b": 8.029, "c": 6.813}, "sites": [["In", "4a", 0, 0, 0], ["P", "4c", 0, 0.3528, 0.25], ["O", "8f", 0, 0.2537, 0.0609], ["O", "8g", 0.2389, 0.4666, 0.25]], "relaxed_in": "r²SCAN", "starting_structure": "a measured one from the Crystallography Open Database"}, "ground_state": {"method": "r²SCAN", "program": "dft", "energy_above_hull_meV_per_atom": 0, "magnetic_order": "none"}, "notes_on_the_results": {"notes": ["Every transition is moved up by 1.19 eV, which makes the least direct gap 4.75 eV, as in HSE06. The band gap in HSE06 is 4.46 eV, and without phonons nothing is absorbed between the two.", "The transition across r²SCAN's least direct gap, at Γ, is weak: its Kane energy 2|p|²/m is 0.13 eV, as a mean over polarisations (0.40 along a, 0.00 along b and 0.00 along c). The first transition at that point whose mean Kane energy is 1 eV or more lies 1.53 eV higher.", "Direct absorption that is under 1 per μm, but can still matter in a thick piece, begins at the least direct gap of 4.75 eV.", "Some polarisation reaches 1 per μm at 5.93 eV, and at 6.48 eV all of them do, a spread of 0.55 eV. By axis, it is first reached at 5.93 eV along a, 6.22 eV along b and 6.48 eV along c.", "Up to 12 eV, the mean ε₂, smoothed, has a peak of 1.9 at 7.6 eV.", "The onsets share the error of HSE06's gap. In our tests on crystals other than halides to which it gave 4 to 6 eV, HSE06 missed 14 measured band gaps by 0.4 eV on average, nearly always too narrow, and 28 edges of absorption by as much, either way."]}, "run_times": {"this_property": ["HSE06 single point with band energies (12 atoms, 48 k-points, bands at 1 k-point): 16 s on 16 vCPUs (AMD EPYC).", "r²SCAN single point with independent-particle optics, 2 runs (12 atoms, 120 k-points): 7 s (1 k-point for the optics, 21 empty bands) and 1.8 min (34 empty bands) on 4 vCPUs (AMD EPYC).", "Together these used 12 vCPU-minutes."]}}